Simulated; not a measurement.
{"formula": "Ca2Ti6O11N2", "space_group": "Cm", "property": "relaxed structure and formation energy", "method": {"name": "r²SCAN", "program": "dft", "known_error": "On oxides and halides in our tests, it missed measured formation enthalpies by 0.07 eV per atom and volumes by 1% on average. Its competing phases and elements may have used any of our builds. Put on one zero, their energies agreed within 0.13 meV per atom in nine of ten, but about one magnetic run in fifty ended in another state."}, "notes": ["A learned potential took the relaxation's first steps, and DFT finished it. No distortion of lower symmetry was looked for, except any that an order of spins or orbitals brings, so the crystal may be unstable against one.", "The hull is built from a list of measured and predicted phases of these elements, in the same method. Most of those were relaxed by a learned potential and then loosely by DFT, which in a few left the potential's cell as it was.", "In our tests the cohesive energies of 22 transition metals missed by 0.4 eV per atom on average, and a compound carries its elements' errors in proportion.", "A label such as Ca1 counts that element's sites, in the structure's order.", "The relaxed crystal is itself among the listed phases, one from the Materials Project.", "The gap in r²SCAN is typically 20 to 30% too narrow, by our tests."], "structure": {"cell": {"a": 14.824, "b": 3.735, "c": 9.497, "beta": 101.16}, "sites": [["Ca", "2a", 0, 0, 0], ["Ca", "2a", 0.0825, 0, 0.5377], ["Ti", "2a", 0.3088, 0, 0.0493], ["Ti", "2a", 0.3665, 0, 0.3762], ["Ti", "2a", 0.4213, 0, 0.6986], ["Ti", "2a", 0.6588, 0, 0.8742], ["Ti", "2a", 0.6914, 0, 0.2405], ["Ti", "2a", 0.7685, 0, 0.555], ["O", "2a", 0.1734, 0, 0.9176], ["O", "2a", 0.2284, 0, 0.2306], ["O", "2a", 0.2845, 0, 0.5771], ["O", "2a", 0.3792, 0, 0.922], ["O", "2a", 0.4074, 0, 0.2063], ["O", "2a", 0.5326, 0, 0.8315], ["O", "2a", 0.5893, 0, 0.1073], ["O", "2a", 0.6499, 0, 0.4153], ["O", "2a", 0.6758, 0, 0.6935], ["O", "2a", 0.7703, 0, 0.0481], ["O", "2a", 0.8881, 0, 0.706], ["N", "2a", 0.4688, 0, 0.5328], ["N", "2a", 0.8249, 0, 0.3929]], "relaxed_in": "r²SCAN", "before_relaxation": {"source": "a calculated one from the Alexandria database", "space_group": "Cm", "cell": {"a": 15.037, "b": 3.742, "c": 9.818, "beta": 103.24}, "sites": [["Ca", "2a", 0, 0, 0], ["Ca", "2a", 0.0801, 0, 0.5399], ["Ti", "2a", 0.3097, 0, 0.0601], ["Ti", "2a", 0.3618, 0, 0.3846], ["Ti", "2a", 0.4241, 0, 0.7017], ["Ti", "2a", 0.6614, 0, 0.874], ["Ti", "2a", 0.686, 0, 0.2518], ["Ti", "2a", 0.7674, 0, 0.5626], ["O", "2a", 0.1755, 0, 0.9211], ["O", "2a", 0.2246, 0, 0.2413], ["O", "2a", 0.2839, 0, 0.59], ["O", "2a", 0.3833, 0, 0.945], ["O", "2a", 0.4038, 0, 0.2252], ["O", "2a", 0.5347, 0, 0.8409], ["O", "2a", 0.5823, 0, 0.123], ["O", "2a", 0.6473, 0, 0.4238], ["O", "2a", 0.6742, 0, 0.6971], ["O", "2a", 0.7688, 0, 0.0546], ["O", "2a", 0.8906, 0, 0.716], ["N", "2a", 0.4679, 0, 0.542], ["N", "2a", 0.8218, 0, 0.4065]]}}, "values": {"formation_energy_eV_per_atom": -3.031, "energy_above_hull_meV_per_atom": 88, "cohesive_energy_eV_per_atom": 6.51, "band_gap_eV": 2.41, "gap_is_direct": false, "least_direct_gap_eV": 2.45, "density_g_per_cm3": 3.68, "volume_Å3_per_atom": 12.28, "magnetic_order": "none", "dimensions_of_bonding": 3, "is_polar": true, "nearest_neighbours_Å": {"Ti–O": 1.74, "Ti–N": 1.85, "Ca–O": 2.4}, "neighbours": {"Ca1": "10 O at 2.40 to 3.20 Å [1 more O at 3.52 Å]", "Ca2": "5 O (2 at 2.51, 2 at 2.61 and 1 at 2.94 Å) and 2 N at 2.51 Å", "Ti1": "6 O at 1.74 to 2.28 Å [TiO₆ octahedron, uneven bonds, angles 76 to 102°]", "Ti2": "3 O (1 at 1.83, 1 at 2.24 and 1 at 2.45 Å) and 3 N (1 at 1.91 and 2 at 1.98 Å) [TiO₃N₃ octahedron, uneven bonds, angles 74 to 110°]", "Ti3 and Ti6": "1 N at 1.85 to 1.89 Å and 5 O at 1.87 to 2.32 Å [TiNO₅ octahedron, uneven bonds, angles 75 to 100°]", "Ti4": "5 O at 1.78 to 2.10 Å [1 more O at 2.62 Å]", "Ti5": "5 O (4 at 1.78 to 1.95 and 1 at 2.35 Å) and 1 N at 2.21 Å [TiO₅N octahedron, uneven bonds, angles 77 to 104°]", "O1": "3 Ti (2 at 1.92 and 1 at 2.15 Å, the nearest two 154° apart) and 1 Ca at 2.83 Å", "O2": "4 Ti (2 at 1.95, 1 at 2.24 and 1 at 2.28 Å, the nearest two 146° apart)", "O3": "4 Ti (2 at 1.89, 1 at 2.13 and 1 at 2.45 Å, the nearest two 163° apart) and 1 Ca at 2.94 Å", "O4 and O9": "2 Ti (1 at 1.74 to 1.78 and 1 at 2.08 to 2.32 Å) (148 to 159° apart) and 2 Ca at 2.59 to 2.61 Å", "O5": "2 Ti at 1.83 and 1.87 Å (111° apart) and 2 Ca at 3.20 Å", "O6": "2 Ti at 1.84 and 1.87 Å (151° apart) and 2 Ca at 2.57 Å", "O7": "1 Ti at 1.78 Å and 2 Ca at 2.40 Å", "O8": "2 Ti at 1.88 and 1.99 Å (101° apart) and 2 Ca at 2.51 Å", "O10": "4 Ti (2 at 1.95, 1 at 2.10 and 1 at 2.35 Å)", "O11": "3 Ti (2 at 1.94 and 1 at 2.05 Å) and 1 Ca at 2.96 Å", "N1": "2 Ti at 1.85 and 1.91 Å (107° apart) and 2 Ca at 2.51 Å", "N2": "4 Ti (1 at 1.89, 2 at 1.98 and 1 at 2.21 Å)"}, "shortest_distances_of_other_pairs_Å": {"Ti–Ti": 2.98, "Ca–Ti": 3.31, "Ca–Ca": 3.74}, "lowest_mixture_of_other_formulas": [{"formula": "CaTi2O5", "space_group": "Pbam", "share_of_atoms": 0.762, "formation_energy_eV_per_atom": -3.408, "structure_is_by_analogy": true}, {"formula": "Ti8N9", "space_group": "P-1", "share_of_atoms": 0.152, "formation_energy_eV_per_atom": -1.872, "structure_is_from": "our own calculations"}, {"formula": "TiO2", "space_group": "I4_1/amd", "share_of_atoms": 0.071, "formation_energy_eV_per_atom": -3.326, "structure_is_from": "the Materials Project"}, {"formula": "N2", "space_group": "Pa-3", "share_of_atoms": 0.015, "formation_energy_eV_per_atom": -0.016, "structure_is_from": "the Materials Project"}], "energy_above_that_mixture_meV_per_atom": 88}, "notes_on_the_results": {"notes": ["Through its 10 O, Ca1 shares faces with 2 Ca and 2 Ti, edges with 4 Ti, and corners with 6 Ti. Through its 5 O and 2 N, Ca2 shares faces with 2 Ca and 2 Ti, and corners with 10 Ti. Through its 3 to 6 O and 0 to 3 N, each Ti shares faces with 0 to 2 Ca, edges with 0 to 2 Ca and 2 to 6 Ti, and corners with 1 to 5 Ca and 2 to 5 Ti (Ti–O/N–Ti 100 to 163°).", "The formation energy is relative to fcc Ca, ω-Ti (lower in r²SCAN than its usual form), O₂ molecules and N₂ molecules.", "Another structure of this formula, one from the Materials Project in space group Cm too but with its atoms arranged differently, lies 19 meV per atom below the crystal. That structure has a formation energy of −3.050 eV per atom and 12.2 Å³ per atom, and is listed with 21 atoms in its primitive cell. On its own mesh of k-points, that structure's gap is 2.1 eV in r²SCAN.", "The TiO₂ in the mixture lies 14 meV per atom below its usual form, which is in space group P4_2/mnm (COD 9001681).", "No moments survive from a start with parallel spins.", "The band gap is indirect, from a point near k = (0, 0.33, 0) to Γ. The least direct gap lies at Γ. Here k is in the reciprocal axes of the conventional cell."]}, "run_times": {"relaxation_and_ground_state": ["The learned potential PET-MAD, first guess at the structure, which DFT may not use (21 atoms): 11 s on 4 vCPUs (Intel Xeon).", "r²SCAN single point (21 atoms, 36 k-points, spin-polarised): 41 s on 4 vCPUs (Intel Xeon).", "r²SCAN single point (21 atoms, 144 k-points): 17 s on 16 vCPUs (Intel Xeon).", "r²SCAN relaxation (21 atoms, 36 k-points, 8 steps): 17 s on 16 vCPUs (Intel Xeon).", "r²SCAN single point with band energies, 2 runs (21 atoms, 36 k-points): 13 s (bands at 31 k-points) and 32 s (bands at 89 k-points) on 16 vCPUs (Intel Xeon).", "Together these used 25 vCPU-minutes."]}}